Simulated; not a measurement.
{"formula": "C14H11O4Rb", "space_group": "C2/c", "property": "Bader charges", "method": {"name": "r²SCAN+rVV10, with Bader's analysis of the density", "program": "our DFT code", "known_error": "In our tests on over 100 crystals, our DFT code's and VASP's mean charges of an element differed by 0.01 e in the median, and by about 0.3 e at most, in perchlorates, where our DFT code's match a calculation with all the electrons."}, "notes": ["Sites are numbered by element in the order of the structure's list, and are given only where an element's atoms differ by 0.05 e or more.", "A Bader charge is not an oxidation state: in a salt it's usually smaller, and in an alloy it also counts how the atoms share the space.", "Our own script averages the atoms' charges, and gives any maximum of the density on a bond between two like atoms of a non-metal or metalloid to those atoms.", "The remaining notes are on the crystal's structure and ground state.", "The gap in r²SCAN+rVV10 is typically 20 to 30% too narrow, by our tests."], "structure": {"cell": {"a": 28.871, "b": 6.817, "c": 6.381, "beta": 99.91}, "sites": [["Rb", "4e", 0, 0.2192, 0.25], ["H", "4e", 0, 0.6537, 0.25], ["H", "8f", 0.1, 0.415, 0.4794], ["H", "8f", 0.1424, 0.0676, 0.0374], ["H", "8f", 0.182, 0.4255, 0.4159], ["H", "8f", 0.2254, 0.0814, 0.979], ["H", "8f", 0.2453, 0.2619, 0.6716], ["C", "8f", 0.0671, 0.2329, 0.8042], ["C", "8f", 0.1164, 0.2408, 0.7628], ["C", "8f", 0.1276, 0.3419, 0.588], ["C", "8f", 0.1517, 0.1456, 0.9027], ["C", "8f", 0.1738, 0.3479, 0.5531], ["C", "8f", 0.1979, 0.1536, 0.8691], ["C", "8f", 0.209, 0.2552, 0.6952], ["O", "8f", 0.0382, 0.3579, 0.6974], ["O", "8f", 0.0557, 0.1154, 0.934]], "relaxed_in": "r²SCAN+rVV10", "starting_structure": "a measured one from the Crystallography Open Database"}, "values": {"mean_charges_e": {"Rb": 0.91, "H": 0.12, "C": 0.21, "O": -1.27}, "charges_of_unlike_sites_e": {"H1": 0.64, "H2": 0.07, "H3": 0.1, "H4": 0.06, "H5": 0.05, "H6": 0.04, "C1": 1.69, "C2": -0.03, "C3": -0.03, "C4": -0.03, "C5": -0.04, "C6": -0.04, "C7": -0.06}, "mean_basin_volumes_Å3": {"Rb": 26.2, "H": 5.8, "C": 10.4, "O": 17.3}}, "ground_state": {"method": "r²SCAN+rVV10", "program": "our DFT code", "energy_above_hull_meV_per_atom": 145, "magnetic_order": "none"}, "notes_on_the_results": {"notes": ["The remaining notes are on the crystal's structure and ground state.", "Its volume ends 6% smaller than in the measured structure from which it began. The calculation leaves out thermal and zero-point expansion."]}, "run_times": {"this_property": ["Our DFT code, r²SCAN+rVV10 single point with Bader charges (60 atoms, 64 k-points): 37 s on 16 vCPUs (AMD EPYC)."]}}